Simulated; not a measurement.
{"formula": "GdInO3", "space_group": "Pnma", "property": "orbital make-up of the electronic states", "method": {"name": "r²SCAN, with Löwdin's projections of the states", "program": "our DFT code", "known_error": "In our tests on 61 crystals, our DFT code and VASP agreed within 0.05 eV on a centre and 1 point on a share nine times in ten, but another choice of orbitals often changes a share by 10 to 60% of itself, and typically moves a centre by 0.1 eV, or by 0.3 for an early metal's d and 0.7 for a metal's p."}, "notes": ["Our DFT code projects the states on free atoms' orbitals, made orthogonal by Löwdin's method, and our own script averages over energy, so counts and shares are approximate.", "A shell's centre is the mean energy of the middle 80% of its filled states, over all its element's atoms, and its marks are the means around their 10% and 90% points. Its count includes its share of the bonds, so a formally empty shell has one too.", "What a shell has below the lowest energy that is counted, as in the 2s bands of N, O and F, is left out, so its count can be short.", "r²SCAN puts Gd's filled 4f states about 3 eV too high, and its empty ones too low.", "Energies are from the valence-band top, and states are counted down to −12 eV, or −17 for In 5s. A shell may have gaps between its marks, so its centre is a mean and needn't be a level. Weight in a distant band can pull a mark far out, and the centre too.", "The shares of the highest filled and the lowest empty state are means over any states that are degenerate with them. Those within 0.3 eV can differ, since a flatter band nearby can outweigh that state.", "The d shell of Gd is wide enough to take in part of the neighbours' states, so its weight in the filled states can be too high.", "These states are calculated without spin–orbit coupling, which would split Gd 4f and In 5p.", "The remaining notes are on the crystal's structure and ground state.", "The gap in r²SCAN is typically 20 to 30% too narrow, by our tests.", "r²SCAN can choose the wrong magnetic order, or give one to a crystal that really has none."], "caution": "Some of these results are doubtful; see the notes after them.", "values": {"filled_shells": {"Gd 5d": {"electrons_per_atom": 1.2, "centre_eV": -2.34, "lower_mark_eV": -4.5, "upper_mark_eV": -0.9}, "Gd 4f": {"electrons_per_atom": 7.1, "centre_eV": -2.41, "lower_mark_eV": -2.7, "upper_mark_eV": -1.8}, "In 5s": {"electrons_per_atom": 0.5, "centre_eV": -4.85, "lower_mark_eV": -9.7, "upper_mark_eV": -2.7}, "In 5p": {"electrons_per_atom": 0.7, "centre_eV": -2.84, "lower_mark_eV": -4.1, "upper_mark_eV": -1.4}, "O 2p": {"electrons_per_atom": 4.9, "centre_eV": -1.69, "lower_mark_eV": -3.9, "upper_mark_eV": -0.5}}, "shares_within_0.3_eV_of_the_valence_band_top_percent": {"O 2p": 91, "Gd 4f": 2, "Gd 5d": 1, "the rest": 6}, "shares_within_0.3_eV_of_the_conduction_band_bottom_percent": {"In 5s": 33, "O 2p": 15, "Gd 4f": 2, "In 5p": 1, "Gd 5d": 1, "the rest": 48}, "shares_of_the_highest_filled_state_percent": {"O 2p": 92, "Gd 4f": 1, "the rest": 6}, "shares_of_the_lowest_empty_state_percent": {"In 5s": 33, "O 2p": 13, "Gd 4f": 1, "the rest": 53}}, "structure": {"cell": {"a": 5.863, "b": 8.125, "c": 5.542}, "sites": [["Gd", "4c", 0.0637, 0.25, 0.4786], ["In", "4a", 0, 0, 0], ["O", "4c", 0.4379, 0.25, 0.6361], ["O", "8d", 0.1919, 0.5704, 0.6879]], "relaxed_in": "r²SCAN", "starting_structure": "a guess, made by putting other elements into a known structure and scaling its cell"}, "ground_state": {"method": "r²SCAN", "program": "our DFT code", "energy_above_hull_meV_per_atom": 26, "magnetic_order": "antiferromagnetic", "kind_of_order_is_decided_in_this_method": false}, "notes_on_the_results": {"notes": ["The rest of the states lies in shells that aren't named, such as most elements' outer s, or in no orbital, as between the atoms. At the conduction-band bottom it is so large that the named shells are a poor description. Most metals' empty p shells aren't projected on, so their neighbours' counts and shares take in part of that weight.", "The remaining notes are on the crystal's structure and ground state.", "The crystal lies 26 meV per atom above another structure of this formula, a measured one (COD 7237332) in space group P6_3cm.", "The magnetic order is undecided, since the lowest states are too close to rank with confidence."]}, "run_times": {"this_property": ["Our DFT code, r²SCAN single point with density of states (20 atoms, 75 k-points, 700-point k-mesh for the density of states, spin-polarised): 1.9 min on 16 vCPUs (AMD EPYC)."]}}